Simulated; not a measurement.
{"formula": "MgCoAs2O7", "space_group": "P2_1/c", "property": "refractive index and optical absorption", "method": {"name": "r²SCAN+U by independent particles, moved to HSE06's gap, without excitons, local fields, phonons or spin–orbit coupling", "program": "dft", "known_error": "We have no test on magnets, and in our tests on 54 other crystals with direct gaps over 1.2 eV, it missed the refractive index measured below the gap by 3% on average."}, "notes": ["In a magnet one shift for all transitions is crude, and those within an ion's own shell, which colour many such crystals, are missing.", "The onsets share the error of HSE06's gap. In our tests on 44 magnetic insulators of 3d metals, HSE06 missed the measured gap, mostly an edge of absorption, by 0.7 eV on average, and was usually too wide.", "The remaining notes are on the crystal's structure and ground state.", "In our tests on oxides, the gap in r²SCAN with a U missed measured ones by 0.5 eV on average, and was about as often too wide as too narrow.", "r²SCAN+U can choose the wrong magnetic order, or give one to a crystal that really has none."], "caution": "The crystal's structure or ground state is in some doubt; see the notes after the results.", "structure": {"cell": {"a": 7.208, "b": 8.527, "c": 9.572, "beta": 114.73}, "sites": [["Mg", "4e", 0.2319, 0.0691, 0.1132], ["Co", "4e", 0.3065, 0.0573, 0.6722], ["As", "4e", 0.0458, 0.736, 0.7319], ["As", "4e", 0.4774, 0.7289, 0.0365], ["O", "4e", 0.0169, 0.5921, 0.6059], ["O", "4e", 0.1471, 0.2446, 0.7139], ["O", "4e", 0.0992, 0.5925, 0.1776], ["O", "4e", 0.2426, 0.6663, 0.901], ["O", "4e", 0.3642, 0.2414, 0.551], ["O", "4e", 0.4501, 0.5998, 0.6118], ["O", "4e", 0.4763, 0.0796, 0.3394]], "relaxed_in": "r²SCAN+U (U = 2.3 eV on Co)", "starting_structure": "a calculated one from the Materials Project"}, "values": {"refractive_index_at_long_wavelengths": 1.77, "electronic_permittivity": 3.14, "refractive_index_at_589_nm": 1.8, "refractive_index_at_589_nm_by_polarisation": {"at 50° from c": 1.77, "at 25° from a": 1.81, "along b": 1.81}, "birefringence_at_long_wavelengths": 0.046, "birefringence_at_589_nm": 0.048, "abbe_number": 42, "onset_of_direct_absorption_at_1_per_μm_eV": 4.54, "onset_above_band_gap_eV": 0.53, "onset_of_direct_absorption_at_10_per_μm_eV": 5.7, "direct_absorption_at_589_nm_per_μm": 0, "efficiency_of_an_ideal_solar_cell_0.5_μm_thick_by_direct_absorption_percent": 0.0}, "ground_state": {"method": "r²SCAN+U", "program": "dft", "energy_above_hull_meV_per_atom": 4, "magnetic_order": "antiferromagnetic"}, "notes_on_the_results": {"notes": ["Every transition is moved up by 0.91 eV, which makes the least direct gap 4.04 eV, as in HSE06. The band gap in HSE06 is 4.01 eV, and without phonons nothing is absorbed between the two.", "The transition across r²SCAN+U's least direct gap, at Γ, is weak: its Kane energy 2|p|²/m is 0.08 eV, as a mean over polarisations. The first transition at that point whose mean Kane energy is 1 eV or more lies 1.37 eV higher.", "Direct absorption that is under 1 per μm, but can still matter in a thick piece, begins at the least direct gap of 4.04 eV.", "Some polarisation reaches 1 per μm at 4.43 eV, and at 4.65 eV all of them do, a spread of 0.22 eV. The first polarisation lies nearly perpendicular to the bc plane and the last along b, 90° apart. In between, the strongest absorption falls back to 1.8 per μm, at 4.64 eV.", "The remaining notes are on the crystal's structure and ground state.", "The crystal's relaxation moved far from the starting structure."]}, "run_times": {"this_property": ["HSE06 single point with band energies (44 atoms, 12 k-points, bands at 7 k-points, spin-polarised): 4.2 min on 32 vCPUs (Intel Xeon).", "r²SCAN+U single point with independent-particle optics (44 atoms, 72 k-points, 36-point k-mesh for the optics, 338 bands, k·p interpolation between the k-points, spin-polarised): 5.0 min on 16 vCPUs (AMD EPYC).", "r²SCAN+U single point with independent-particle optics (44 atoms, 72 k-points, 1 k-point for the optics, 86 empty bands, spin-polarised): 7.1 min on 16 vCPUs (AMD EPYC).", "Together these used 5.4 vCPU-hours."]}}